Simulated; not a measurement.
{"formula": "PtCrSnO6", "space_group": "P4_2nm", "property": "lattice thermal conductivity", "of": {"temperature_K": 600}, "method": {"name": "the phonons' Boltzmann equation with three-phonon, four-phonon and isotope scattering but none by spins, and wave-like tunnelling between branches, on forces from r²SCAN", "program": "The DFT code, phono3py 4.13 and FourPhonon 1.3, with our own scripts for the force constants", "known_error": "In our test of r²SCAN near 300 K on 44 crystals that are bonded in three dimensions, it lay typically 13% above single crystals' measured values and 50% above polycrystals', and one in ten was off by a factor of 2. None of those was a metal or a magnet, or held hydrogen."}, "notes": ["The conductivity is a mean over directions, for the perfect lattice as it is at 0 K, whether or not that survives to this temperature.", "The force constants were fitted to the forces in 78 randomly displaced supercells, without the long-range forces of Born charges, for which the crystal's gap in r²SCAN is too narrow.", "The forces are those of the ferromagnetic state that was calculated, at 0 K. Heat that the spins carry is left out, and so is their scattering of phonons. That scattering would lower the lattice's part, above all where the spins are disordered. In our test at 300 K, MnF₂, MnO and MnTe, and NiO and Fe₂O₃ with a U, came out at 0.7 to 1.4 times their measured conductivities, but Cr₂O₃ at 3.4 times.", "The strongest bonds set the cubic forces' share, which says little of a loosely held atom.", "The carriers' medians are weighted by the heat that each mode carries, and that of the free path needn't be the product of the other two. These medians follow whichever modes still carry the heat, so more scattering can raise them.", "Branches are counted from the lowest at each wavevector.", "The phonons' mesh has 405 wavevectors, and a listed mode's share of the heat is that of all its equivalent wavevectors together. The modes nearest Γ also stand for the longer waves that the mesh misses, so their shares, and those of the lowest frequencies, depend on the mesh.", "Tunnelling between branches is in the conductivity, and is left out of the shares of the heat and of the medians.", "The crystal is taken as perfectly ordered, and any mixing of its elements on one kind of site, as in a solid solution, would usually lower the conductivity, and greatly if their masses differ widely.", "The heat capacity and the diffusivity too are the vibrations' alone.", "Wavevectors q are in the reciprocal axes of the conventional cell.", "The values leave out spin–orbit coupling.", "The remaining notes are on the crystal's structure and ground state.", "r²SCAN can choose the wrong magnetic order, or give one to a crystal that really has none."], "caution": "The crystal's structure or ground state is in some doubt; see the notes after the results.", "structure": {"cell": {"a": 4.569, "c": 9.321}, "sites": [["Pt", "2a", 0, 0, 0], ["Cr", "2a", 0, 0, 0.3354], ["Sn", "2a", 0, 0, 0.6662], ["O", "4c", 0.185, 0.185, 0.1726], ["O", "4c", 0.2026, 0.2026, 0.8363], ["O", "4c", 0.1931, 0.1931, 0.4937]], "relaxed_in": "r²SCAN", "starting_structure": "a calculated one from the Alexandria database"}, "values": {"conductivity_W_per_m_K": 11, "conductivity_by_axis_W_per_m_K": {"a": 10, "b": 10, "c": 11}, "isotopically_pure_conductivity_W_per_m_K": 11, "conductivity_in_100_nm_grains_W_per_m_K": 7.0, "conductivity_by_axis_within_one_100_nm_grain_W_per_m_K": {"a": 7.2, "b": 7.2, "c": 6.5}, "frequency_below_which_heat_is_carried_in_100_nm_grains_cm-1": {"50%": 98, "90%": 206}, "percent_of_heat_by_the_lowest_three_branches_in_100_nm_grains": 64, "lattice_thermal_diffusivity_mm2_per_s": 3.0, "isochoric_heat_capacity_MJ_per_m3_K": 3.49, "heat_carriers": {"median_free_path_nm": 39, "median_speed_km_per_s": 3.5, "median_lifetime_ps": 9.2, "percent_of_heat_capacity_that_carries_half_the_heat": 0.98}, "frequency_below_which_heat_is_carried_cm-1": {"50%": 79, "90%": 166}, "percent_of_heat_by_frequency_cm-1": {"0 to 50": 21, "50 to 75": 24, "75 to 100": 18, "100 to 125": 15, "125 to 150": 9, "150 to 175": 4, "175 to 200": 2, "200 to 225": 2, "225 to 250": 1, "over 250": 4}, "percent_of_heat_by_branch": {"1": 31, "2": 20, "3": 23, "4": 5, "5": 8, "6": 2, "7 to 54": 12}, "modes_that_carry_the_most_heat": [{"branch": 3, "at": "q = (1/9, 0, 1/5)", "equivalent_wavevectors": 8, "frequency_cm-1": 73, "speed_km_per_s": 6.7, "lifetime_ps": 18, "percent_of_heat": 5.2}, {"branch": 3, "at": "q = (0, 0, 1/5)", "equivalent_wavevectors": 2, "frequency_cm-1": 56, "speed_km_per_s": 7.7, "lifetime_ps": 46, "percent_of_heat": 4.7}, {"branch": 3, "at": "q = (1/9, 0, 0)", "equivalent_wavevectors": 4, "frequency_cm-1": 48, "speed_km_per_s": 5.8, "lifetime_ps": 25, "percent_of_heat": 3.5}, {"branch": 1, "at": "q = (1/9, 0, 1/5)", "equivalent_wavevectors": 8, "frequency_cm-1": 38, "speed_km_per_s": 3.5, "lifetime_ps": 43, "percent_of_heat": 3.4}, {"branch": 1, "at": "q = (1/9, 0, 0)", "equivalent_wavevectors": 4, "frequency_cm-1": 29, "speed_km_per_s": 3.5, "lifetime_ps": 64, "percent_of_heat": 3.2}, {"branch": 1, "at": "q = (2/9, 1/9, 1/5)", "equivalent_wavevectors": 16, "frequency_cm-1": 59, "speed_km_per_s": 4.0, "lifetime_ps": 14, "percent_of_heat": 2.3}, {"branch": 1, "at": "q = (2/9, 1/9, 0)", "equivalent_wavevectors": 8, "frequency_cm-1": 57, "speed_km_per_s": 5.6, "lifetime_ps": 12, "percent_of_heat": 1.9}, {"branch": 2, "at": "q = (1/9, 1/9, 1/5)", "equivalent_wavevectors": 8, "frequency_cm-1": 57, "speed_km_per_s": 4.2, "lifetime_ps": 18, "percent_of_heat": 1.9}], "heat_capacity_weighted_anharmonic_linewidth_percent_of_frequency": 1.8, "cubic_forces_at_classical_thermal_displacements_percent_of_harmonic": 19, "four_phonon_percent_of_heat_carrying_phonons_scattering": 5, "tunnelling_percent_of_conductivity": 4}, "ground_state": {"method": "r²SCAN", "program": "dft", "energy_above_hull_meV_per_atom": 46, "magnetic_order": "ferromagnetic"}, "notes_on_the_results": {"notes": ["The conductivity would be 5% higher without four-phonon scattering, and unchanged in the relaxation-time approximation.", "Our own correction for the longest sound waves, which phono3py's mesh samples poorly, gives 13% of the conductivity.", "The grains' walls are taken to scatter every phonon. The conductivity in grains includes 0.46 W/(m K) of tunnelling, which was calculated again with the walls' scattering added to the modes' widths. The values by axis within one grain include tunnelling.", "Tunnelling isn't calculated again for the mean values without four-phonon scattering and with one isotope of each element, but is held at 0.45 W/(m K).", "By the fitted force constants, the lowest optical mode at Γ is 107 cm⁻¹, moving the atoms mostly perpendicular to c, with 59% of its kinetic energy on Sn and 32% on Pt; and the lowest mode of the waves that double the cell, at Z, is 57 cm⁻¹, moving the atoms mostly perpendicular to c, with 39% of its kinetic energy on Pt, 33% on Sn, 18% on O and 10% on Cr. A mode can be low because its atoms are heavy, so these shares needn't show which atom is held most loosely.", "A separate calculation of its harmonic spectrum, by frozen waves, found no imaginary mode at its own wavevectors.", "The remaining notes are on the crystal's structure and ground state.", "Without a U, the gap in r²SCAN of a compound with moments on an open d shell can be several times too narrow."]}, "run_times": {"this_property": ["Drawing of randomly displaced supercells: 2 s on 4 vCPUs (AMD EPYC).", "r²SCAN single point, 82 runs (spin-polarised): from 48 s (54 atoms, 36 k-points) to 6.9 min (90 atoms, 4×4×4 k-mesh) on 16 vCPUs (AMD EPYC), summing to 2.7 h.", "phono3py and FourPhonon, phonon Boltzmann transport with three-phonon scattering and randomly sampled four-phonon processes, after a fit of force constants to given forces (18 atoms, 405 three-phonon q-points): 2.1 min on 16 vCPUs (AMD EPYC).", "Together these used 44 vCPU-hours."]}}